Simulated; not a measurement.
{"formula": "CsSeF6", "space_group": "R-3m", "property": "magnetic ground state among collinear orders", "method": {"name": "r²SCAN", "program": "dft", "known_error": "On insulators without a U in our tests, it told rightly whether a magnet has a net moment or is an antiferromagnet in 124 of 135, missed measured ordered moments by 0.4 μB on average, and gave an order to 9 of 22 that really have none. Its competing phases and elements may have used any of our builds. Put on one zero, their energies agreed within 0.13 meV per atom in nine of ten, but about one magnetic run in fifty ended in another state."}, "notes": ["The moments are spins alone, and a site's is that within a sphere whose radius is about 0.4 of its atom's shortest bond."], "caution": "Some of these results are doubtful; see the notes after them.", "values": {"magnetic_order": "antiferromagnetic", "kind_of_order_is_decided_in_this_method": false, "net_moment_μB_per_formula_unit": 0.0, "site_moments_μB": {"Se": [0.16, -0.16], "F": [0.12, -0.12]}, "list_of_orders": [{"order": "the ground state's order (spins opposed in half of the Se–Se pairs at 5.31 Å)", "energy_meV_per_magnetic_atom": -0.4}, {"order": "spins opposed in all of the Se–Se pairs at 5.31 Å", "energy_meV_per_magnetic_atom": -0.3}, {"order": "spins opposed in 2/3 of the Se–Se pairs at 5.31 Å", "energy_meV_per_magnetic_atom": -0.3}, {"order": "spins opposed in 1/3 of the Se–Se pairs at 5.31 Å", "energy_meV_per_magnetic_atom": -0.3}, {"order": "parallel spins", "energy_meV_per_magnetic_atom": 0}]}, "structure": {"cell": {"a": 7.962, "c": 7.971}, "sites": [["Cs", "3a", 0, 0, 0], ["Se", "3b", 0, 0, 0.5], ["F", "18h", 0.1075, 0.8925, 0.6342]], "relaxed_in": "r²SCAN", "starting_structure": "a calculated one from the Alexandria database"}, "ground_state": {"method": "r²SCAN", "program": "dft", "energy_above_hull_meV_per_atom": 31}, "notes_on_the_results": {"notes": ["By their coarse meshes of k-points, the list's energies can be several meV off.", "The magnetic order is undecided, since the lowest states are too close to rank with confidence. One of them has a net moment of 1.0 μB per formula unit, and the values are for another. Spins are parallel out to 2.60 Å, and opposed in half of the F–F pairs at 3.16 Å and in all at 3.57 Å.", "This is the lowest state found from six collinear starts. The list's distances and energies, per Se or F atom, are from rougher runs with fewer k-points, on the structure relaxed from parallel spins. With the full k-points, and relaxed only where that promised a gain, this state lies 0.4 meV per Se or F atom below parallel spins. Relaxing this order promised next to no gain, so its structure is the one to which the parallel start relaxed. The gap depends on the order: in r²SCAN and on the same k-points, another state, with a net moment of 1.0 μB per formula unit, has a gap that is 0.25 eV narrower. The list leaves out the state without moments, which lies at +28.", "Where a spin is spread over several atoms, as here, the gap in r²SCAN was typically about half of HSE06's in our tests."]}}